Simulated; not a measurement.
{"formula": "TiNi", "space_group": "Pm-3m", "property": "an error bar on a formation energy", "method": {"name": "BEEF-vdW's ensemble, starting from the crystal as relaxed in r²SCAN", "program": "VASP 6.6.1", "settings": {"compare": "elements"}, "run_in": "BEEF-vdW", "as_run": ["Energies in BEEF-vdW, by VASP. Each spread is one standard deviation over its ensemble of functionals, with the structures and densities held.", "The crystal was relaxed again in BEEF-vdW, without spin, as its ground state had no moments, and its volume grew by 3.1%."], "by_quantity": ["formation energy: BEEF-vdW, with its ensemble's spread"], "in_general": "The crystal, its elements and competing phases are relaxed in BEEF-vdW, which has an ensemble of variants (Wellendorff et al., 2012). All variants are GGAs with the same dispersion, so their spread misses shared errors. Of our 124 nonmagnetic compounds, 65% had a measured enthalpy within one spread. BEEF-vdW's formation enthalpies averaged 0.18 eV per atom too shallow for insulators, 0.12 for carbides, nitrides and borides, and about right for intermetallics. VASP gives the energies, their parts, forces and stresses, and ASE makes the ensemble's members from the parts. Our own scripts step the structures to their minima, take differences between phases, and work out the members' spread and shares."}, "notes": ["Energies in BEEF-vdW, by VASP. Each spread is one standard deviation over its ensemble of functionals, with the structures and densities held.", "It wasn't set against any competing phase."], "values": {"formation_energy_in_BEEF-vdW_in_eV_per_atom": -0.35, "spread_of_the_formation_energy_over_BEEF-vdW's_ensemble_in_eV_per_atom": 0.04}, "structure": {"cell": {"a": 2.988}, "sites": [["Ti", "1a", 0, 0, 0], ["Ni", "1b", 0.5, 0.5, 0.5]], "relaxed_in": "r²SCAN", "starting_structure": "a calculated one from the Materials Project"}, "notes_on_the_results": {"notes": ["The crystal was relaxed again in BEEF-vdW, without spin, as its ground state had no moments, and its volume grew by 3.1%.", "Formation energy: −0.350 eV per atom, with a spread of 0.040, from hcp Ti (space group P6_3/mmc) and ferromagnetic fcc Ni (space group Fm-3m)."], "on_the_method": {"uncertainty_of_the_calculation": {"formation energy": "0.04 eV per atom"}}}, "run_times": {"this_calculation": ["VASP, BEEF-vdW single point (2 atoms, 256 k-points, light settings): 11 s on 16 vCPUs (Intel Xeon).", "The learned potential PET-OMat, finite-difference Hessian to precondition DFT's relaxation, 2 runs (2 atoms): 8 to 9 s each on 4 vCPUs (AMD EPYC).", "VASP, BEEF-vdW relaxation, 2 runs (2 atoms, 3 steps): 51 s (2,048 k-points) and 76 s (4,000 k-points) on 16 vCPUs.", "VASP, BEEF-vdW single point with its error ensemble, 3 runs: from 20 s (2 atoms, 4,000 k-points) to 40 s (1 atom, 21×21×21 k-mesh, spin-polarised) on 16 vCPUs (AMD EPYC), summing to 90 s.", "Together these used 62 vCPU-minutes."]}}